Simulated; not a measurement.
{"formula": "Ba2Zn3As2O2", "space_group": "I4/mmm", "property": "lattice thermal conductivity", "of": {"temperature_K": 300}, "method": {"name": "harmonic phonons by finite displacements in r²SCAN", "program": "Our DFT code for the forces and phonopy 4.13 for the interpolation, with our own scripts for the force constants and sums", "known_error": "In our tests of r²SCAN, 11 of 136 crystals with a measured structure had an imaginary mode, and in 7 crystals whose lowest mode was at 20i to 73i cm⁻¹, VASP's lay within 9 cm⁻¹ of it."}, "notes": ["Wavevectors q are in the reciprocal axes of the conventional cell.", "The remaining notes are on the crystal's structure and ground state.", "The gap of an oxide of Zn, Cd, In or tetravalent Sn in r²SCAN is often half the real one."], "values": {"conductivity_W_per_m_K": null}, "structure": {"cell": {"a": 4.168, "c": 19.912}, "sites": [["Ba", "4e", 0, 0, 0.4113], ["Zn", "2a", 0, 0, 0], ["Zn", "4d", 0, 0.5, 0.25], ["As", "4e", 0, 0, 0.1752], ["O", "4c", 0, 0.5, 0]], "relaxed_in": "r²SCAN", "starting_structure": "a calculated one from the Materials Project"}, "ground_state": {"method": "r²SCAN", "program": "our DFT code", "energy_above_hull_meV_per_atom": 6, "magnetic_order": "none"}, "notes_on_the_results": {"notes": ["No conductivity was calculated, since the Boltzmann equation needs every phonon to be real.", "There are imaginary modes at 1 of the 4 wavevectors that were calculated. The lowest calculated mode is 259i cm⁻¹ at q = (1/2, 1/2, 0). It has 100% of its kinetic energy on O, and moves the atoms mostly perpendicular to c. O moves furthest. So the crystal would distort at 0 K."]}, "run_times": {"this_property": ["Our DFT code, r²SCAN single point (9 atoms, 512 k-points): 22 s on 4 vCPUs (AMD EPYC).", "Our DFT code, r²SCAN single point, 29 runs: from 20 s (9 atoms, 512 k-points) to 1.8 min (18 atoms, 256 k-points) on 16 vCPUs, summing to 24 min.", "Our DFT code, r²SCAN DFPT permittivity and Born charges with their ground state (9 atoms, 243 k-points, 1,125-point k-mesh for the density and further k-points of its own for the field's response): 58 s on 16 vCPUs (AMD EPYC).", "phonopy, phonon spectrum and thermal properties from given force constants (9 atoms): 3 s on 4 vCPUs (AMD EPYC).", "phonopy, phonon density of states from given force constants (9 atoms): 2 s on 4 vCPUs (AMD EPYC).", "Together these used 6.7 vCPU-hours."]}}